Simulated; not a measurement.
{"formula": "Sc2Br3", "space_group": "C2/m", "property": "orbital make-up of the electronic states", "method": {"name": "r²SCAN+rVV10, with Löwdin's projections of the states", "program": "our DFT code", "known_error": "In our tests on 61 crystals, our DFT code and VASP agreed within 0.05 eV on a centre and 1 point on a share nine times in ten, but another choice of orbitals often changes a share by 10 to 60% of itself, and typically moves a centre by 0.1 eV, or by 0.3 for an early metal's d and 0.7 for a metal's p."}, "notes": ["Our DFT code projects the states on free atoms' orbitals, made orthogonal by Löwdin's method, and our own script averages over energy, so counts and shares are approximate.", "A shell's centre is the mean energy of the middle 80% of its filled states, over all its element's atoms, and its marks are the means around their 10% and 90% points. Its count includes its share of the bonds, so a formally empty shell has one too.", "Energies are from the valence-band top, and states are counted down to −17 eV. A shell may have gaps between its marks, so its centre is a mean and needn't be a level. Weight in a distant band can pull a mark far out, and the centre too.", "The shares of the highest filled and the lowest empty state are means over any states that are degenerate with them. Those within 0.3 eV can differ, since a flatter band nearby can outweigh that state.", "The rest of the states lies in shells that aren't named, such as most elements' outer s, or in no orbital, as between the atoms. Most metals' empty p shells aren't projected on, so their neighbours' counts and shares take in part of that weight.", "The d shell of Sc is wide enough to take in part of the neighbours' states, so its weight in the filled states can be too high.", "These states are calculated without spin–orbit coupling, which would split Br 4p."], "caution": "The crystal's structure or ground state is in some doubt; see the notes after the results.", "structure": {"cell": {"a": 16.684, "b": 3.637, "c": 9.739, "beta": 109.71}, "sites": [["Sc", "4i", 0.0782, 0, 0.2504], ["Sc", "4i", 0.4192, 0, 1.0341], ["Br", "4i", 0.0806, 0, 0.752], ["Br", "4i", 0.2005, 0, 0.1325], ["Br", "4i", 0.3597, 0, 0.5436]], "relaxed_in": "r²SCAN+rVV10", "starting_structure": "a calculated one, made by putting other elements into a structure from the Materials Project or the Crystallography Open Database and relaxing it with the learned potential PET-OMat"}, "values": {"filled_shells": {"Sc 3d": {"electrons_per_atom": 1.7, "centre_eV": -2.04, "lower_mark_eV": -5.8, "upper_mark_eV": -0.1}, "Br 4p": {"electrons_per_atom": 5.4, "centre_eV": -4.71, "lower_mark_eV": -6.0, "upper_mark_eV": -3.5}}, "shares_within_0.3_eV_of_the_valence_band_top_percent": {"Sc 3d": 84, "Br 4p": 6, "the rest": 10}, "shares_within_0.3_eV_of_the_conduction_band_bottom_percent": {"Sc 3d": 86, "Br 4p": 8, "the rest": 6}, "shares_of_the_highest_filled_state_percent": {"Sc 3d": 86, "Br 4p": 10, "the rest": 4}, "shares_of_the_lowest_empty_state_percent": {"Sc 3d": 84, "Br 4p": 9, "the rest": 7}}, "ground_state": {"method": "r²SCAN+rVV10", "program": "our DFT code", "energy_above_hull_meV_per_atom": 0, "magnetic_order": "none"}, "repeats": [{"of": "the analysis of the shells", "report": ["Our own script projected VASP's r²SCAN+rVV10 states of our DFT code's structure on free atoms' orbitals, made orthogonal by Löwdin's method, so counts and shares are approximate.", "Filled states per atom, of the shells that this analysis covers, with their centre, and in brackets their mean energies around the 10% and the 90% mark: Sc 3d, 1.7 electrons at −2.03 eV (−5.70 to −0.15); Br 4p, 5.4 electrons at −4.71 eV (−5.98 to −3.46).", "Energies are from the valence-band top, and states are counted down to −17 eV. A shell may have gaps between its marks, and a little weight in a distant band can pull either one far out. The d shell of Sc is wide enough to take in part of its neighbours' states, so its count can be too high."]}, {"of": "the analysis of the band edges", "report": ["Our own script projected VASP's r²SCAN+rVV10 states of our DFT code's structure on free atoms' orbitals, made orthogonal by Löwdin's method, so counts and shares are approximate.", "States within 0.3 eV of the valence-band top: 85% Sc 3d, 6% Br 4p and 9% in other orbitals. The highest filled state itself is 86% Sc 3d, 10% Br 4p and 4% in other orbitals. The d shell of Sc is wide enough to take in part of its neighbours' states, so its share can be too high.", "States within 0.3 eV of the conduction-band bottom: 86% Sc 3d, 8% Br 4p and 6% in other orbitals. The lowest empty state itself is 85% Sc 3d, 9% Br 4p and 7% in other orbitals.", "The analysis covers only Sc 3d and Br 4p, so any other shell, such as the s of Sc, counts among the other orbitals, however large its part."]}], "notes_on_the_results": {"notes": ["The remaining notes are on the crystal's structure and ground state.", "The crystal's relaxation moved far from the starting structure.", "An estimate puts this formula's other structure higher. It rests on a stored DFT result in our DFT code's r²SCAN, shifted by a fit to the scale of our DFT code's r²SCAN+rVV10. Only the shift depends on a structure that a learned potential relaxed.", "At its size, the gap in r²SCAN+rVV10 is typically 20 to 40% too narrow, by our tests, and can be under half the real one."]}, "run_times": {"this_property": ["Our DFT code, r²SCAN+rVV10 single point with density of states (10 atoms, 256 k-points, 1,536-point k-mesh for the density of states): 72 s on 16 vCPUs (Intel Xeon)."]}}